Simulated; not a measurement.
{"material": "amorphous Ta₈₂Al₁₈ oxide", "nominal_atomic_percent": {"Al": 5.42, "O": 69.88, "Ta": 24.7}, "how_its_cells_were_made": "The learned potential PET-MAD-S 1.6 cooled 6 melts of about 100 atoms (starting temperature 4300 to 4400 K) at 94 to 97 K/ps, with its pressure corrected to DFT's, to 45% of their starting temperature, and then to 300 K in a few ps. VASP, in r²SCAN+rVV10 without spin, then relaxed each glass's atoms and volume at 0 K. Springs kept the hot anions from pairing. So fast a quench leaves more disorder than a real glass has, and the composition may really crystallise or unmix.", "cell": "Number 5 of 6. One cell's values scatter about the glass's.", "atoms_in_the_cell": {"Al": 5, "O": 70, "Ta": 25}, "structure": {"method": "A learned potential's quench, last relaxed in r²SCAN+rVV10 by our DFT code.", "cubic_cell_side_angstrom": 11.126, "positions_angstrom": {"Al": [[2.81, 4.42, 3.77], [4.1, 1.62, 4.79], [10.81, 2.08, 7.11], [1.93, 10.71, 10.27], [3.87, 7.55, 3.56]], "O": [[9.62, 1.06, 3.77], [7.56, 10.54, 4.18], [8.08, 7.54, 4.34], [4.33, 6.26, 0.8], [5.59, 7.36, 3.05], [6.22, 4.05, 0.85], [5.76, 1.37, 4.35], [2.76, 11.12, 1.13], [5.92, 4.87, 3.41], [9.96, 3.17, 2.43], [0.41, 11.1, 2.73], [6.74, 0.29, 10.96], [3.43, 7.19, 7.79], [0.72, 7.04, 4.99], [8.3, 4.29, 8.29], [8.17, 3.43, 4.14], [1.71, 1.39, 10.43], [2.6, 4.98, 5.66], [9.32, 10.98, 1.29], [5.06, 9.42, 7.76], [7.94, 1.6, 6.06], [1.31, 5.71, 7.85], [6.12, 3.39, 7.05], [7.88, 5.99, 2.22], [5.82, 8.67, 5.38], [11.1, 0.55, 6.21], [2.44, 3.73, 10.79], [1.16, 6.35, 1.14], [3.99, 3.37, 4.64], [7.4, 2.61, 9.94], [0.54, 9.97, 0.12], [6.57, 7.12, 7.85], [1.03, 2.1, 1.75], [8.31, 8.81, 10.52], [3.51, 7.59, 5.34], [9.76, 5.67, 4.19], [10.41, 3.2, 5.82], [9.46, 2.09, 8.3], [5.02, 5.73, 6.3], [7.31, 1.71, 2.14], [4.11, 1.64, 6.56], [10.02, 9.03, 3.61], [1.15, 2.73, 7.84], [4.63, 1.92, 0.55], [3.02, 3.76, 2.01], [9.85, 2.11, 0.07], [3.03, 0.87, 3.69], [1.57, 8.68, 2.28], [9.51, 6.96, 6.67], [3.53, 4.02, 8.13], [3.58, 0.15, 9.38], [8.9, 4.9, 11.07], [1.23, 8.23, 7.41], [10.44, 9.3, 5.99], [6.93, 9.28, 1.92], [1.38, 10.06, 4.7], [3.9, 9.3, 3.27], [9.79, 7.73, 1.24], [8.93, 6.7, 9.25], [7.53, 5.47, 5.89], [6.76, 6.78, 0.12], [0.29, 7.52, 10.11], [0.95, 10.64, 8.67], [2.9, 10.5, 6.78], [2.53, 5.94, 10.05], [11.04, 4.18, 9.63], [2.61, 8.92, 10.14], [6.24, 0.89, 8.14], [3.09, 6.04, 3.05], [1.08, 4.07, 3.82]], "Ta": [[8.61, 6.84, 11.1], [1.92, 7.52, 9.21], [6.45, 2.14, 0.49], [4.43, 0.1, 7.82], [7.56, 1.38, 4.15], [10.44, 3.89, 4.12], [2.69, 5.37, 0.91], [10.04, 7.64, 4.98], [2.42, 10.38, 2.89], [10.68, 10.62, 4.41], [4.41, 4.02, 6.5], [2.07, 6.65, 6.26], [1.09, 10.13, 6.95], [8.14, 6.09, 7.63], [9.37, 3.45, 9.97], [1.73, 4.12, 8.93], [10.4, 1.44, 1.81], [7.45, 2.27, 7.78], [2.63, 2.0, 0.76], [6.8, 8.79, 3.79], [7.85, 10.14, 0.57], [7.63, 5.23, 4.04], [6.01, 5.76, 1.6], [0.43, 8.27, 0.82], [5.05, 7.73, 6.87]]}}, "density": {"method": "The volume that VASP's r²SCAN+rVV10 gave after the learned potential's quench.", "known_error": "It was 4% from the measured density (root mean square) in 45 oxide glasses and dense films.", "g_per_cm3": 6.97}, "thermal_conductivity": {"method": "Calculated by the harmonic theory of Allen and Feldman, in r²SCAN+rVV10 without spin, by our plane-wave PAW DFT code. That relaxed the cell's atoms again at its volume, to 0.003 eV/Å, and found its force constants by perturbation theory, at 500 eV and Γ. They were interpolated to 4×4×4 wavevectors, with the long-ranged forces of the Born charges. A mode's diffusivity sums its couplings to the others by the heat flux, and we gave that sum's delta function a Gaussian's standard deviation of 1.2 meV, which is four spacings of the lower half of the modes. The modes have Bose–Einstein statistics, and the structure is frozen at every temperature. Anharmonicity, the long free paths of sound waves, any electrons' heat and a film's interfaces are left out.", "known_error": "It usually reads low, and it failed its check on films. For about 55 bulk oxide glasses at room temperature, it gave a median 0.8 of the measured value, and 0.65 to 1.1 for eight in ten. About a quarter of those were measured as diffusivities, which we multiplied by our own heat capacities. For 19 oxide and nitride films the median was 0.8 too, but that range was 0.5 to 1.6, and it predicted the changes between one laboratory's films no better than assuming none. In–Zn and In–Ga–Zn oxides read 0.45 to 0.75, and no oxide of Hf or Zr could be checked. Other temperatures are nearly unchecked, and the cold values can be much lower still, as Si₃N₄'s was at 100 K.", "cautions": ["Some of these results are doubtful; see the notes after them."], "at_300_k_w_per_m_k": 0.69, "along_x_y_and_z_at_300_k_w_per_m_k": [0.651, 0.721, 0.7], "by_temperature_w_per_m_k": {"100 K": 0.354, "150 K": 0.479, "200 K": 0.57, "250 K": 0.639, "300 K": 0.69, "400 K": 0.761, "500 K": 0.803, "600 K": 0.829}, "notes_on_the_results": {"cautions": ["In this cell, some interpolated modes away from Γ are imaginary, and are left out."]}}, "dielectric_response": {"method": "Perturbation theory in r²SCAN+rVV10 by our DFT code, on a shifted 2×2×2 mesh, with the ions' part from the harmonic modes at Γ. One soft mode can dominate that part in a cell.", "known_error": "These weren't themselves checked against measurements. In 356 oxide cells both constants were a median 2% above those of a method in VASP, whose static constant erred by about 25% against measured oxides. That one was 1.6 to 1.8 times too high for five of nine films with much La or Zr, and only 0.4 to 0.6 of the four highest measured constants, those of Nb₂O₅, SrTa₂O₆, LaLuO₃ and a bismuth borate.", "electronic_dielectric_constant": 4.03, "static_dielectric_constant": 18.1, "mean_born_charges_e": {"Al": 3.34, "O": -2.4, "Ta": 6.04}}, "run_times": ["r²SCAN+rVV10 relaxation, perturbation theory with a field and Allen–Feldman sums in our DFT code (100 atoms): 531 s on 16 vCPUs (AMD EPYC)."]}